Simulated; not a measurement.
{"formula": "BaEuCu2S2F2", "space_group": "P4mm", "property": "relaxed structure and formation energy", "method": {"name": "r²SCAN", "program": "dft", "known_error": "On compounds other than oxides and halides in our tests, it missed measured formation enthalpies by 0.06 eV per atom and volumes by 1.6% on average. Its competing phases and elements may have used any of our builds. Put on one zero, their energies agreed within 0.13 meV per atom in nine of ten, but about one magnetic run in fifty ended in another state."}, "notes": ["A learned potential took the relaxation's first steps, and DFT finished it. No distortion of lower symmetry was looked for, except any that an order of spins or orbitals brings, so the crystal may be unstable against one.", "The hull is built from a list of measured and predicted phases of these elements, in the same method. Most of those were relaxed by a learned potential and then loosely by DFT, which in a few left the potential's cell as it was.", "In our tests the cohesive energies of 22 transition metals missed by 0.4 eV per atom on average, and a compound carries its elements' errors in proportion.", "A label such as S1 counts that element's sites, in the structure's order.", "Our list of phases has no other structure of this formula, so none was compared.", "r²SCAN can make the volume of a compound of divalent Eu 5% too small.", "r²SCAN can choose the wrong magnetic order, or give one to a crystal that really has none."], "caution": "Some of these results are doubtful; see the notes after them.", "structure": {"cell": {"a": 3.995, "c": 8.841}, "sites": [["Ba", "1a", 0, 0, 0], ["Eu", "1b", 0.5, 0.5, 0.3542], ["Cu", "2c", 0.5, 0, 0.663], ["S", "1a", 0, 0, 0.5125], ["S", "1b", 0.5, 0.5, 0.8183], ["F", "2c", 0.5, 0, 0.1904]], "relaxed_in": "r²SCAN", "before_relaxation": {"source": "a calculated one from the Open Quantum Materials Database", "space_group": "P4mm", "cell": {"a": 3.959, "c": 8.708}, "sites": [["Ba", "1a", 0, 0, 0], ["Eu", "1b", 0.5, 0.5, 0.3479], ["Cu", "2c", 0.5, 0, 0.6591], ["S", "1a", 0, 0, 0.5109], ["S", "1b", 0.5, 0.5, 0.8244], ["F", "2c", 0.5, 0, 0.2006]]}}, "values": {"formation_energy_eV_per_atom": -2.262, "energy_above_hull_meV_per_atom": 47, "cohesive_energy_eV_per_atom": 4.72, "band_gap_eV": 0.46, "gap_is_direct": false, "least_direct_gap_eV": 0.54, "density_g_per_cm3": 6.1, "volume_Å3_per_atom": 17.64, "magnetic_order": "ferromagnetic", "kind_of_order_is_decided_in_this_method": false, "net_moment_μB_per_formula_unit": 7.0, "dimensions_of_bonding": 3, "is_polar": true, "nearest_neighbours_Å": {"Cu–S": 2.4, "Eu–F": 2.47, "Ba–F": 2.61}, "neighbours": {"Ba": "4 F at 2.61 Å and 4 S at 3.25 Å [BaF₄S₄ square antiprism]", "Eu": "4 F at 2.47 Å, 4 S at 3.15 Å and 4 Cu at 3.38 Å", "Cu": "4 S (2 at 2.40 and 2 at 2.42 Å), 4 Cu at 2.83 Å and 2 Eu at 3.38 Å [CuS₄ tetrahedron]", "S1": "4 Cu at 2.40 Å and 4 Eu at 3.15 Å", "S2": "4 Cu at 2.42 Å and 4 Ba at 3.25 Å", "F": "2 Eu at 2.47 Å and 2 Ba at 2.61 Å"}, "shortest_distances_of_other_pairs_Å": {"Ba–Cu": 3.59, "Ba–Ba": 4.0, "Eu–Eu": 4.0}, "lowest_mixture_of_other_formulas": [{"formula": "Ba2EuCu5S6", "space_group": "C2/m", "share_of_atoms": 0.378, "formation_energy_eV_per_atom": -1.235, "structure_is_by_analogy": true}, {"formula": "Ba8Eu7F34", "space_group": "I4/m", "share_of_atoms": 0.36, "formation_energy_eV_per_atom": -4.224, "structure_is_by_analogy": true}, {"formula": "Eu2CuS3", "space_group": "Pnma", "share_of_atoms": 0.103, "formation_energy_eV_per_atom": -1.831, "structure_is_by_analogy": true}, {"formula": "Cu", "share_of_atoms": 0.086}, {"formula": "BaEuCuS3", "space_group": "Cmcm", "share_of_atoms": 0.073, "formation_energy_eV_per_atom": -1.792, "structure_is_by_analogy": true}], "energy_above_that_mixture_meV_per_atom": 47}, "notes_on_the_results": {"notes": ["Through its 4 S and 4 F, Ba shares faces with 4 Ba, edges with 4 Eu and 4 Cu, and corners with 4 Ba and 8 Cu. Through its 4 S and 4 F, Eu shares faces with 4 Eu, edges with 4 Ba and 4 Cu, and corners with 4 Eu and 8 Cu. Through its 4 S, Cu shares edges with 2 Ba, 2 Eu and 4 Cu, and corners with 4 Ba, 4 Eu and 4 Cu (Cu–S–Cu 111 to 113°).", "The formation energy is relative to bcc Ba, distorted bcc Eu (antiferromagnetic in r²SCAN), fcc Cu, orthorhombic S₈ and F₂ molecules.", "The magnetic order is undecided, since the lowest states are too close to rank with confidence.", "The band gap is indirect, from A to Γ. Both edges of the gap belong to the majority spin. The least direct gap within one spin lies at Γ. r²SCAN puts europium's filled 4f states too high, so the real gap may be much wider than r²SCAN's."]}, "run_times": {"relaxation_and_ground_state": ["The learned potential PET-OMat, first guess at the structure, which DFT may not use (8 atoms): 18 s on 4 vCPUs (AMD EPYC).", "r²SCAN single point, 11 runs (spin-polarised): from 23 s (8 atoms, 64 k-points) to 59 s (8 atoms, 512 k-points) on 4 vCPUs (Intel Xeon), summing to 7.0 min.", "r²SCAN single point (16 atoms, 196 k-points, spin-polarised): 31 s on 16 vCPUs (Intel Xeon).", "r²SCAN relaxation (8 atoms, 128 k-points, spin-polarised, 6 steps): 52 s on 4 vCPUs (Intel Xeon).", "r²SCAN single point with band energies (8 atoms, 392 k-points, bands at 105 k-points, spin-polarised): 24 s on 16 vCPUs (Intel Xeon).", "r²SCAN single point with band energies (8 atoms, 392 k-points, bands at 25 k-points, spin-polarised): 60 s on 4 vCPUs (Intel Xeon).", "Together these used 51 vCPU-minutes."]}}